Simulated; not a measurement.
{"formula": "Na2Yb2B2TeO10", "space_group": "P2_1/c", "property": "refractive index and optical absorption", "method": {"name": "r²SCAN by independent particles, moved to HSE06's gap, without excitons, local fields, phonons or spin–orbit coupling", "program": "dft", "known_error": "We have no test on compounds of ytterbium, and in our tests on 54 other crystals with direct gaps over 1.2 eV, it missed the refractive index measured below the gap by 3% on average."}, "notes": ["Spin–orbit coupling, which is left out, splits a partly filled f shell, and may change the gap and this spectrum markedly.", "The onsets share the error of HSE06's gap. We have no test on such magnets, and in our tests on 44 magnetic insulators of 3d metals HSE06 missed the measured gap by 0.7 eV on average.", "Coordinates of k are in the reciprocal axes of the conventional cell.", "The remaining notes are on the crystal's structure and ground state.", "r²SCAN binds trivalent Yb too weakly, by about 0.6 eV for each Yb atom beyond its usual error, and divalent YbCl₂ by 0.4, in our tests against measurement. It also puts Yb's filled 4f levels too high, which narrows the gap of a compound of divalent Yb or closes it.", "Beside the open 4f shell of trivalent Ce, Eu or Yb, the gap in r²SCAN usually opens at the 4f levels, and was 4 to 8 times too narrow in our tests on five oxides.", "With spin–orbit coupling a gap in r²SCAN is usually too narrow, so it needn't be nearer the real one than the gap without.", "r²SCAN can choose the wrong magnetic order, or give one to a crystal that really has none."], "caution": "Some of these results are doubtful; see the notes after them.", "values": {"refractive_index_at_long_wavelengths": 1.69, "electronic_permittivity": 2.85, "refractive_index_at_589_nm": 1.7, "refractive_index_at_589_nm_by_polarisation": {"nearly perpendicular to the ab plane": 1.69, "along b": 1.7, "at 4° from a": 1.72}, "birefringence_at_long_wavelengths": 0.026, "birefringence_at_589_nm": 0.028, "abbe_number": 69, "onset_of_direct_absorption_at_1_per_μm_eV": 4.86, "onset_above_band_gap_eV": 0.01, "onset_of_direct_absorption_at_10_per_μm_eV": 5.58, "direct_absorption_at_589_nm_per_μm": 0, "efficiency_of_an_ideal_solar_cell_0.5_μm_thick_by_direct_absorption_percent": 0.0}, "structure": {"cell": {"a": 6.252, "b": 9.85, "c": 6.671, "beta": 103.67}, "sites": [["Na", "4e", 0.4164, 0.1108, 0.8317], ["Yb", "4e", 0.1252, 0.6662, 0.0236], ["B", "4e", 0.3386, 0.1001, 0.372], ["Te", "2a", 0, 0, 0], ["O", "4e", 0.006, 0.1512, 0.8214], ["O", "4e", 0.1628, 0.6166, 0.3637], ["O", "4e", 0.1982, 0.0612, 0.4906], ["O", "4e", 0.2922, 0.0623, 0.1619], ["O", "4e", 0.4777, 0.6725, 0.0527]], "relaxed_in": "r²SCAN", "starting_structure": "a measured one from the Crystallography Open Database"}, "ground_state": {"method": "r²SCAN", "program": "dft", "energy_above_hull_meV_per_atom": 0, "magnetic_order": "antiferromagnetic"}, "notes_on_the_results": {"notes": ["The shift to HSE06's gap, of 3.82 eV, is probably set by d or f levels. It would then be false for the other transitions, and this spectrum far from the real one.", "Every transition is moved up by 3.82 eV, which makes the least direct gap 4.86 eV, as in HSE06. That is also its band gap, to within 0.02 eV.", "The transition across r²SCAN's least direct gap, at a point near k = (0.09, 0.06, −0.3), is forbidden or nearly so: its Kane energy 2|p|²/m is under 0.01 eV. No transition at that point up to 3.0 eV higher has a mean Kane energy of 1 eV.", "The polarisations' onsets lie close together: their spread, from where one reaches 1 per μm to where all do, is 0.02 eV.", "Up to 12 eV, the mean ε₂, smoothed by 0.1 eV, has peaks of 0.55 at 5.6 eV and 1.1 at 8.9 eV.", "The shift exceeds the gap that it corrects, so the strength of the absorption near the edge is uncertain. Where that absorption is strong, the index is uncertain too, even at long wavelengths. In a magnet one shift for all transitions is crude, and those within an ion's own shell, which colour many such crystals, are missing. If p, d or f levels of Te form a band edge, spin–orbit coupling mixes them, which can brighten a weak or forbidden transition, though not one that parity forbids. r²SCAN misplaces the f levels of Yb, so the transitions from or to them are unreliable.", "The remaining notes are on the crystal's structure and ground state.", "The ground state's band edges weren't searched for again with spin–orbit coupling, so its gap with that may be too wide."]}, "run_times": {"this_property": ["HSE06 single point with band energies (34 atoms, 20 k-points, bands at 8 k-points, spin-polarised): 37 min on 16 vCPUs (AMD EPYC).", "r²SCAN single point with independent-particle optics, 2 runs (34 atoms, 100 k-points, spin-polarised): 7.1 min (1 k-point for the optics, 63 empty bands) and 45 min (111 empty bands, k·p interpolation between the k-points) on 16 vCPUs (AMD EPYC).", "Together these used 24 vCPU-hours."]}}